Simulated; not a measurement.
{"formula": "KBO2", "space_group": "R-3c", "property": "relaxed structure and ground state", "method": {"name": "AM05", "program": "VASP 6.6.1", "in_general": "The crystal is relaxed with density functional theory in VASP, a plane-wave PAW code, using AM05, a GGA functional, with spin. DFT starts from a learned potential's guess (PET-MAD or PET-OMat) where that lies near the starting structure, and from the starting structure too where the guess goes far. A few collinear magnetic orders are tried wherever a moment survives, and the relaxation keeps the starting symmetry unless such an order lowers it. All this is at 0 K, for perfectly ordered crystals, without zero-point energy, spin–orbit coupling, a Hubbard U or long-range dispersion forces. VASP gives the energies, forces and stresses, and our own optimiser moves the atoms and the cell, with the stress corrected for the finite cutoff."}, "structure": {"cell": {"a": 12.786, "c": 7.471}, "sites": [["K", "18e", 0.4403, 0, 0.25], ["B", "18e", 0.1132, 0, 0.25], ["O", "18e", 0.2163, 0, 0.25], ["O", "18e", 0.8915, 0, 0.25]], "relaxed_in": "AM05", "starting_structure": "a measured one from the Crystallography Open Database", "before_relaxation": {"space_group": "R-3c", "cell": {"a": 12.76, "c": 7.34}, "sites": [["K", "18e", 0.4387, 0, 0.25], ["B", "18e", 0.1111, 0, 0.25], ["O", "18e", 0.2157, 0, 0.25], ["O", "18e", 0.8916, 0, 0.25]]}}, "values": {"volume_Å3_per_atom": 14.69, "density_g_per_cm3": 2.31, "band_gap_eV": 4.27, "least_direct_gap_eV": 4.27, "magnetic_order": "none"}, "measured": ["Measured at an unlisted temperature: a = 12.760 Å and c = 7.340 Å (Schneider and Carpenter, Acta Crystallographica B 26, 1189, 1970; COD 2106433). The relaxed volume is 2.2% larger. In the measured cell, the relaxed fractional coordinates put every atom within 0.03 Å of its measured place."], "notes_on_the_results": {"notes": ["Relaxed KBO₂: space group R-3c, 24 atoms in the primitive cell, 14.69 Å³ per atom, 2.31 g/cm³", "Neighbours: K has 7 O at 2.78 to 2.87 Å. B has 3 O (1 at 1.32 and 2 at 1.42 Å). O1 has 1 B at 1.32 Å and 5 K (2 at 2.80, 1 at 2.86 and 2 at 2.87 Å). O2 has 2 B at 1.42 Å (124° apart) and 2 K at 2.78 Å. The shortest K–B distance is 3.11 Å and K–K 3.44 Å.", "Elemental O couldn't be calculated in AM05, so there is no formation energy.", "Magnetism: no moments survive from a start with parallel spins.", "Band gap (AM05): 4.27 eV, direct, at Γ."]}, "run_times": {"this_calculation": ["VASP, AM05 single point, 2 runs (24 atoms): 45 s (3×3×3 k-mesh, spin-polarised, light settings) and 46 s (4×4×4 k-mesh) on 32 vCPUs (Intel Xeon).", "The learned potential PET-OMat, finite-difference Hessian to precondition DFT's relaxation (24 atoms): 9 s on 4 vCPUs (Intel Xeon).", "VASP, AM05 relaxation (24 atoms, 3×3×3 k-mesh, 3 steps): 62 s on 32 vCPUs (Intel Xeon).", "VASP, AM05 single point with band energies (24 atoms, 3×3×3 k-mesh, bands at 53 k-points): 2.5 min on 32 vCPUs (AMD EPYC).", "Together these used 2.7 vCPU-hours."]}}